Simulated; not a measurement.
{"formula": "Y3Si5", "space_group": "Fdd2", "property": "Bader charges", "method": {"name": "r²SCAN, with Bader's analysis of the density", "program": "our DFT code", "known_error": "In our tests on over 100 crystals, our DFT code's and VASP's mean charges of an element differed by 0.01 e in the median, and by about 0.3 e at most, in perchlorates, where our DFT code's match a calculation with all the electrons."}, "notes": ["Sites are numbered by element in the order of the structure's list, and are given only where an element's atoms differ by 0.05 e or more.", "A Bader charge is not an oxidation state: in a salt it's usually smaller, and in an alloy it also counts how the atoms share the space.", "Our own script averages the atoms' charges, and gives any maximum of the density on a bond between two like atoms of a non-metal or metalloid to those atoms.", "Electrons between the atoms, as in an electride, count as an atom's unless the density has a maximum there."], "caution": "The crystal's structure or ground state is in some doubt; see the notes after the results.", "values": {"mean_charges_e": {"Y": 1.6, "Si": -0.96}, "charges_of_unlike_sites_e": {"Si1": -0.92, "Si2": -1.04, "Si3": -0.91}, "mean_basin_volumes_Å3": {"Y": 15.7, "Si": 22.9}}, "structure": {"cell": {"a": 5.658, "b": 16.945, "c": 13.466}, "sites": [["Y", "8a", 0, 0, 0], ["Y", "16b", -0.0002, 0.1687, 0.5046], ["Si", "8a", 0, 0, 0.4362], ["Si", "16b", 0.0135, 0.3358, 0.5867], ["Si", "16b", 0.0224, 0.1738, 0.9117]], "relaxed_in": "r²SCAN", "starting_structure": "a calculated one from the Alexandria database"}, "ground_state": {"method": "r²SCAN", "program": "our DFT code", "energy_above_hull_meV_per_atom": 7, "magnetic_order": "none"}, "notes_on_the_results": {"notes": ["The remaining notes are on the crystal's structure and ground state.", "The crystal lies 7 meV per atom above another structure of this formula, one from our own calculations in space group P-62c."]}, "run_times": {"this_property": ["Our DFT code, r²SCAN single point with Bader charges (16 atoms, 324 k-points): 14 s on 16 vCPUs (AMD EPYC)."]}}